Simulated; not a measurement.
{"formula": "Ta3SBr7", "space_group": "Cm", "property": "Seebeck coefficient against doping and temperature", "of": {"carriers": "holes"}, "method": {"name": "Boltzmann equation at a constant relaxation time, on HSE06's bands with spin–orbit coupling, as our own script fitted them to its levels and r²SCAN's", "program": "The DFT code and BoltzTraP2 26.3.1", "known_error": "In our tests on 16 doped crystals with gaps under 1 eV in r²SCAN, it missed 66 measured coefficients by 20 μV/K in the median, and nine in ten by under 70."}, "notes": ["BoltzTraP2 interpolated the bands from 92 k-points that symmetry leaves distinct, and misses further points near the edges by about 1 meV.", "Each mass is that of one parabolic band with as many holes and the same conductivity or Seebeck coefficient.", "The values without an axis are for grains of all orientations side by side. In so low a symmetry the axes are the conductivity's principal ones, which are found anew at each doping and temperature.", "While one sign of carrier conducts, the coefficient depends on how the relaxation time changes with energy, and not on its length. The second set of values has scattering in proportion to the density of states, which in doped crystals missed measurements by more, nearly always falling short, and sometimes had the wrong sign.", "The highest power factor is sought among the dopings of 10¹⁷ to 10²¹ per cm³ that give the coefficient the carriers' own sign, and leave the Fermi level within 0.5 eV of the gap.", "Doping only moves the Fermi level in the static crystal's bands, which is crude at 10²¹ per cm³. Phonon drag and polarons are left out, and whether the crystal can be so doped or so heated isn't calculated."], "caution": "Some of these results are doubtful; see the notes after them.", "structure": {"cell": {"a": 12.271, "b": 7.081, "c": 8.775, "beta": 133.88}, "sites": [["Ta", "2a", 0, 0, 0], ["Ta", "4b", 0.2015, 0.2007, 0.0014], ["S", "2a", -0.0016, 0, 0.7253], ["Br", "2a", 0.4367, 0, 0.2709], ["Br", "2a", 0.5209, 0, 0.7766], ["Br", "2a", 0.91, 0, 0.2203], ["Br", "4b", 0.1819, 0.2534, 0.2686], ["Br", "4b", 0.2736, 0.2463, 0.7758]], "relaxed_in": "r²SCAN+rVV10", "starting_structure": "a calculated one from the Materials Project"}, "values": {"net_doping_per_cm3": [1e+18, 1e+19, 1e+20, 1e+21], "seebeck_coefficient_microvolt_per_K": {"300 K": [750, 552, 353, 151], "600 K": [781, 583, 384, 180], "900 K": [756, 598, 399, 196]}, "seebeck_coefficient_with_scattering_by_density_of_states_microvolt_per_K": {"300 K": [716, 517, 321, 134], "600 K": [772, 574, 375, 175], "900 K": [688, 594, 396, 194]}, "seebeck_coefficient_by_axis_microvolt_per_K": {"best conducting": {"300 K": [747, 549, 350, 148], "600 K": [779, 580, 381, 178], "900 K": [768, 595, 397, 193]}, "second": {"300 K": [753, 555, 356, 155], "600 K": [785, 586, 388, 184], "900 K": [768, 602, 403, 200]}, "third": {"300 K": [752, 554, 355, 151], "600 K": [780, 581, 382, 178], "900 K": [719, 595, 397, 193]}}, "conductivity_over_relaxation_time_1e18_per_ohm_m_s": {"300 K": [0.0038, 0.038, 0.38, 3.3], "600 K": [0.0023, 0.023, 0.22, 2.0], "900 K": [0.0016, 0.015, 0.15, 1.4]}, "conductivity_over_relaxation_time_by_axis_1e18_per_ohm_m_s": {"best conducting": {"300 K": [0.0048, 0.047, 0.47, 4.1], "600 K": [0.0027, 0.027, 0.27, 2.4], "900 K": [0.0019, 0.018, 0.18, 1.6]}, "second": {"300 K": [0.004, 0.04, 0.4, 3.5], "600 K": [0.0024, 0.024, 0.24, 2.2], "900 K": [0.0017, 0.017, 0.17, 1.5]}, "third": {"300 K": [0.0027, 0.027, 0.27, 2.4], "600 K": [0.0016, 0.016, 0.16, 1.4], "900 K": [0.0011, 0.011, 0.11, 0.97]}}, "undoped_seebeck_coefficient_microvolt_per_K": {"900 K": -491}, "undoped_seebeck_coefficient_with_scattering_by_density_of_states_microvolt_per_K": {"900 K": -750}, "undoped_seebeck_coefficient_by_axis_microvolt_per_K": {"best conducting": {"900 K": -698}, "second": {"900 K": -401}, "third": {"900 K": -90}}, "undoped_conductivity_over_relaxation_time_1e18_per_ohm_m_s": {"900 K": 0.00051}, "undoped_conductivity_over_relaxation_time_by_axis_1e18_per_ohm_m_s": {"best conducting": {"900 K": 0.00077}, "second": {"900 K": 0.00047}, "third": {"900 K": 0.00029}}, "undoped_carriers_of_each_sign_per_cm3": {"900 K": 8.1e+16}, "fermi_level_below_the_valence_band_top_eV": {"300 K": [-0.17, -0.11, -0.05, 0.01], "600 K": [-0.4, -0.28, -0.16, -0.03], "900 K": [-0.63, -0.46, -0.28, -0.09]}, "conductivity_mass_in_electron_masses": {"300 K": [7.3, 7.4, 7.4, 8.4], "600 K": [12, 12, 13, 14], "900 K": [18, 18, 18, 20]}, "seebeck_mass_in_electron_masses": {"300 K": [7.3, 7.3, 7.2, 6.2], "600 K": [4.6, 4.6, 4.6, 4.0], "900 K": [3.5, 3.5, 3.4, 3.1]}, "highest_power_factor_over_relaxation_time_1e10_W_per_m_K2_s": {"300 K": 8.2, "600 K": 6.6, "900 K": 5.3}, "doping_at_that_power_factor_per_cm3": {"300 K": 6e+20, "600 K": 8e+20, "900 K": 9e+20}, "seebeck_coefficient_at_that_power_factor_microvolt_per_K": {"300 K": 193, "600 K": 201, "900 K": 203}, "gap_of_these_bands_eV": 1.58}, "ground_state": {"method": "r²SCAN+rVV10", "program": "dft", "energy_above_hull_meV_per_atom": 0, "magnetic_order": "none"}, "notes_on_the_results": {"notes": ["The holes are so heavy that they may hop rather than move in bands, which the calculation assumes.", "The bands are r²SCAN's, corrected by a fit to HSE06's own levels at 43 k-points. Near the edges the fit misses a point that is left out of it by about 3 meV, on average.", "The bands have a gap of 1.58 eV, against a gap of 1.01 eV in r²SCAN with spin–orbit coupling.", "Within 0.3 eV of their top, the valence bands have maxima at the zone-boundary point k = (0.5, 0.5, −0.5) (2 valleys, in one spin–orbit branch), at the zone-boundary point k = (0.5, 0.5, −0.5) (one valley, in one spin–orbit branch, 0.02 eV lower), at a point near k = (0.44, 0, −0.57) (2 valleys, in one spin–orbit branch, 0.11 eV lower), at a point near k = (0.39, 0, −0.57) (2 valleys, in one spin–orbit branch, 0.14 eV lower) and further off at other points. Here k is in the reciprocal axes of the conventional cell. Valleys with a barrier of under 15 meV between them count as one. Where the coupling parts the spins, a valley that is named for a point may lie beside it.", "The undoped crystal's own electrons and holes change the coefficient by 10 μV/K or more up to 10¹⁸ per cm³ at 900 K, and the second set's often at heavier doping and lower temperature too. Those values hang on the gap, and on giving electrons and holes the same relaxation time.", "The undoped values hang on the gap, and the coefficient above all on the assumption that electrons and holes have the same relaxation time. At 900 K they hold only for a perfect crystal, since a real one's defects can outnumber so few carriers. At 900 K the coefficient can be tens of μV/K off, since the sums count no state over 18 kT from the Fermi level. At 300 and 600 K the gap is too wide for the sums to give them.", "The remaining notes are on the crystal's structure and ground state.", "At its size, the gap in r²SCAN+rVV10 is typically 20 to 40% too narrow, by our tests, and can be under half the real one."]}, "run_times": {"this_property": ["r²SCAN single point, 2 runs (11 atoms): 7 s (32 k-points) and 19 s (162 k-points) on 4 vCPUs (AMD EPYC).", "r²SCAN single point with band energies (11 atoms, 32 k-points, bands at 77 k-points): 11 s on 16 vCPUs (AMD EPYC).", "r²SCAN single point with band energies, 2 runs (11 atoms, 32 k-points): 10 s (bands at 15 k-points) and 14 s (bands at 31 k-points) on 4 vCPUs (AMD EPYC).", "r²SCAN+SOC single point with band energies, 3 runs (11 atoms, 32 k-points): from 14 s (bands at 7 k-points) to 37 s (bands at 82 k-points) on 16 vCPUs (AMD EPYC), summing to 72 s.", "Gaussian-process model of a hybrid's correction to the bands, 3 runs: 1 to 2 s each on 4 vCPUs (AMD EPYC), summing to 4 s.", "HSE06+SOC single point with band energies, 2 runs (11 atoms, 16 k-points, light settings): 2.1 min (bands at 16 k-points) and 2.2 min (bands at 20 k-points) on 16 vCPUs (AMD EPYC).", "BoltzTraP2, band interpolation and Boltzmann transport (11 atoms, 10 bands, 92 irreducible k-points): 4 s on 4 vCPUs (AMD EPYC).", "BoltzTraP2, band interpolation and search for valleys (11 atoms, 10 bands, 92 irreducible k-points): 3 s on 4 vCPUs (AMD EPYC).", "Together these used 95 vCPU-minutes."]}}